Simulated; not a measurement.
{"formula": "Sr2Cu2S3", "space_group": "C2/m", "property": "lattice thermal conductivity", "of": {"temperature_K": 600}, "method": {"name": "the phonons' Boltzmann equation with three-phonon, four-phonon and isotope scattering, and wave-like tunnelling between branches, on forces from r²SCAN", "program": "The DFT code, phono3py 4.13 and FourPhonon 1.3, with our own scripts for the force constants", "known_error": "In our tests near 300 K, some in PBEsol, crystals that were too anharmonic for this method or had imaginary modes came out at 0.3 to 4 times the measured value."}, "notes": ["The crystal is taken as perfectly ordered, and any mixing of its elements on one kind of site, as in a solid solution, would usually lower the conductivity, and greatly if their masses differ widely.", "An element's sites are numbered in the order in which the structure lists them.", "Wavevectors q are in the reciprocal axes of the conventional cell.", "The remaining notes are on the crystal's structure and ground state.", "r²SCAN puts Cu's and Ag's filled d levels too high, so such a compound's gap is typically 0.6 to 1.1 eV too narrow, and can close."], "caution": "Some of these results are doubtful; see the notes after them.", "values": {"conductivity_W_per_m_K": null}, "structure": {"cell": {"a": 13.394, "b": 4.05, "c": 6.019, "beta": 105.86}, "sites": [["Sr", "4i", 0.3439, 0, 0.7997], ["Cu", "4i", 0.0948, 0, 0.7292], ["S", "2a", 0, 0, 0], ["S", "4i", 0.3328, 0, 0.3038]], "relaxed_in": "r²SCAN", "starting_structure": "a calculated one from the Alexandria database"}, "ground_state": {"method": "r²SCAN", "program": "dft", "energy_above_hull_meV_per_atom": 64, "magnetic_order": "none"}, "notes_on_the_results": {"notes": ["The conductivity isn't settled, since in displacements as large as thermal motion's at 600 K the cubic forces are 34.4% of the harmonic ones, and we trust force constants of the lattice at rest only up to 30%. Its phonons' widths are on average 7.7% of their frequencies. The fitted force constants give no imaginary phonon.", "The solution itself came to 1.44 W/(m K), as a mean over directions. That and the figures below may be far off, and count as no values. In our tests, crystals that were too anharmonic mostly came out at 0.4 to 0.9 times their measured conductivities, but CuI at 4 times. The force constants were fitted to the forces in 206 randomly displaced supercells, with Born charges found by perturbation theory with r²SCAN.", "By direction, the solution came to 1.33 W/(m K) along a, 2.07 along b and 1.04 along c, and its principal values are 0.87, 1.39 and 2.07. The lowest lies 20° from the normal to a and b.", "The heat capacity is 1.82 MJ/(m³ K). In displacements as large as classical thermal motion's, the cubic forces are 34% of the harmonic ones. The strongest bonds set that figure, which says little of a loosely held atom. Over all the modes, most of which carry little heat, the phonons' widths are on average 7.7% of their frequencies. Four-phonon collisions make 22% of the scattering of those that carry the heat.", "Half of the heat is carried by phonons below 45 cm⁻¹, and nine tenths below 101, in a spectrum that reaches 322. Half is carried by free paths of over 8.9 nm, in modes that hold 1.4% of the heat capacity. Half is carried by phonons that are faster than 2.1 km/s, and half by those that live longer than 3.8 ps. These medians follow whichever modes still carry the heat, so more scattering can raise them. Those figures are of the mean over directions. In the worst one, half of the heat is carried by modes that hold 0.83% of the heat capacity, and the carriers' velocities have a median component that way of 1.2 km/s, and their lifetimes a median of 3.6 ps. In the best, those are 1.1%, 1.9 km/s and 3.3 ps.", "By frequency, in steps of 20 cm⁻¹ from zero, the shares of the heat are 16, 27, 22, 14, 11, 4 and 3%, with 4% above 140. By branch, counted from the lowest at each wavevector, the first 6 carry 23, 29, 21, 8, 5 and 3%, and the other 15 together 11%.", "These are the 8 modes with the largest shares of the heat on this mesh of 1,650 wavevectors, each with its number of equivalent wavevectors, its frequency, speed and lifetime, and their joint share: branch 2 at q = (0, 0, 1/11), ×2, 9 cm⁻¹, 1.6 km/s, 240 ps, 2.9%; branch 3 at q = (0, 1/15, 1/11), ×4, 33 cm⁻¹, 4.8 km/s, 12 ps, 2.2%; branch 3 at q = (1/5, 0, 0), ×2, 20 cm⁻¹, 4.2 km/s, 24 ps, 1.9%; branch 1 at q = (0, 1/15, 0), ×2, 9 cm⁻¹, 1.9 km/s, 100 ps, 1.9%; branch 3 at q = (1/5, 0, −1/11), ×2, 30 cm⁻¹, 4.7 km/s, 14 ps, 1.4%; branch 2 at q = (1/5, 1/15, 0), ×4, 20 cm⁻¹, 2.7 km/s, 24 ps, 1.4%; branch 3 at q = (0, 1/15, 0), ×2, 30 cm⁻¹, 5.3 km/s, 8.6 ps, 1.2%; branch 3 at q = (0, 0, 1/11), ×2, 23 cm⁻¹, 4.5 km/s, 12 ps, 1.1%. The modes nearest Γ also stand for the longer waves that the mesh misses, so their shares, and those of the lowest frequencies, depend on the mesh. The four-phonon rates are sampled at random, so the lifetime and share of a mode that is scattered mostly that way can be far off.", "It would be 28% higher without four-phonon scattering, the same with one isotope of each element, and 1% lower by relaxation times, which treat every collision as resisting the flow. Tunnelling between modes gives 13% of it, or 0.19 W/(m K), which is left out of the shares of the heat above. Our own correction for the longest sound waves, which phono3py's mesh samples poorly, gives 9% of the conductivity. In grains of 100 nm, whose walls scatter every phonon, it is 1.22 W/(m K), or 85% as much. That includes 0.19 W/(m K) of tunnelling, which was calculated again with the walls' scattering added to the modes' widths. Of the heat in those grains, tunnelling aside, half is carried below 52 cm⁻¹ and nine tenths below 111, and the lowest three branches carry 68%. With tunnelling, the conductivity within such a grain is 1.12 W/(m K) along a, 1.80 along b and 0.82 along c. Tunnelling isn't calculated again for the mean values without four-phonon scattering and with one isotope of each element, but is held at 0.19 W/(m K).", "By the fitted force constants, the lowest optical mode at Γ is 58 cm⁻¹, with 66% of its kinetic energy on Cu and 24% on Sr; and the lowest mode of the waves that double the cell, at q = (1, 0, 1/2), is 29 cm⁻¹, with 37% of its kinetic energy on Sr, 33% on S (18% on S1 and 15% on S2) and 30% on Cu. Under 40 cm⁻¹ the fit can be off by tens of cm⁻¹, and can hide a weak instability. A mode can be low because its atoms are heavy, so these shares needn't show which atom is held most loosely.", "At 600 K its phonons are strongly damped. Heat then also shifts their frequencies, which is left out, and can change the value by a third or more.", "A separate calculation of its harmonic spectrum, by frozen waves, found no imaginary mode at its own wavevectors."]}, "run_times": {"this_property": ["Drawing of randomly displaced supercells: 1 s on 4 vCPUs (AMD EPYC).", "r²SCAN single point, 156 runs: from 14 s (21 atoms, 12 k-points) to 32 s (35 atoms, 9 k-points) on 4 vCPUs (AMD EPYC), summing to 56 min.", "r²SCAN single point, 54 runs: from 6 s (28 atoms, 18 k-points) to 26 s (35 atoms, 32 k-points) on 16 vCPUs (AMD EPYC), summing to 11 min.", "r²SCAN DFPT permittivity and Born charges with their ground state (7 atoms, 120 k-points, further k-points of its own for the field's response): 27 s on 16 vCPUs (AMD EPYC).", "phono3py and FourPhonon, phonon Boltzmann transport with three-phonon scattering and randomly sampled four-phonon processes, after a fit of force constants to given forces (7 atoms, 1,650 three-phonon q-points): 5.6 min on 16 vCPUs (AMD EPYC).", "Together these used 8.2 vCPU-hours."]}}